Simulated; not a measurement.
{"formula": "K4Pu3HfTe8", "space_group": "R-3m", "property": "magnetic ground state among collinear orders", "method": {"name": "r²SCAN+rVV10", "program": "dft", "known_error": "On compounds of Ce, Yb and the actinides in our tests, it told rightly whether a magnet has a net moment or is an antiferromagnet in 29 of 41, and gave moments to 30 of 43 that have no magnetic order."}, "notes": ["The moments are spins alone, and a site's is that within a sphere whose radius is about 0.4 of its atom's shortest bond.", "A label such as Te1 counts that element's sites, in the structure's order.", "The values with spin–orbit coupling rest on a further run, with no atom moved and the spins started along c. All the others leave it out. A small change in an actinide's spin doesn't show that the coupling matters little.", "The polarisation is averaged over about 0.1 eV.", "A partly filled 5f shell has several states in r²SCAN, and a calculation can end in one that is up to 0.1 eV per atom above the lowest, with another gap and another ranking of the magnetic orders. In our tests, r²SCAN's volumes for metals with moments on plutonium ran from 6% too small to 10% too large.", "The moments on plutonium are the spins alone, without the orbital moment, which opposes the spin and is usually as large or larger. The real moments on plutonium, and their order, may be quite different, and in many such metals they vanish. With five 5f electrons plutonium's real moment is about 1 μB at most, and with six it is zero, so a larger spin here doesn't mean a larger real moment.", "r²SCAN+rVV10 can give a metal moments that are too large, or that the real one lacks, and can choose the wrong order."], "caution": "Some of these results are doubtful; see the notes after them.", "structure": {"cell": {"a": 9.011, "c": 24.18}, "sites": [["K", "3a", 0, 0, 0], ["K", "9e", 0.5, 0, 0], ["Pu", "9d", 0.5, 0, 0.5], ["Hf", "3b", 0, 0, 0.5], ["Te", "6c", 0, 0, 0.24], ["Te", "18h", 0.1551, 0.8449, 0.5692]], "relaxed_in": "r²SCAN+rVV10", "starting_structure": "a calculated one from the Alexandria database"}, "values": {"magnetic_order": "ferromagnetic", "kind_of_order_is_decided_in_this_method": false, "net_moment_μB_per_formula_unit": 16.0, "magnetisation_T": 0.33, "site_moments_μB": {"Pu": 5.15, "Hf": 0.09, "Te1": -0.08, "Te2": -0.05}, "spin_polarisation_at_fermi_level_percent": 100, "whole_band_gap_of_the_insulating_spin_eV": 1.69, "with_spin_orbit": {"sizes_of_spin_moments_μB": {"Pu": 4.94}, "net_spin_moment_μB_per_formula_unit": 15.56}, "without_it_on_the_same_k_points": {"sizes_of_spin_moments_μB": {"Pu": 5.15}, "net_spin_moment_μB_per_formula_unit": 16.0}, "list_of_orders": [{"order": "parallel spins", "energy_meV_per_magnetic_atom": 0}, {"order": "spins opposed in none of the Pu–Pu pairs at 4.51 Å and all at 8.47 Å", "energy_meV_per_magnetic_atom": 0.5}, {"order": "spins opposed in 1/3 of the Pu–Pu pairs at 4.51 Å and 1/6 at 8.47 Å", "energy_meV_per_magnetic_atom": 14.6}, {"order": "spins opposed in 1/3 of the Pu–Pu pairs at 4.51 Å and 2/3 at 8.47 Å", "energy_meV_per_magnetic_atom": 27}]}, "ground_state": {"method": "r²SCAN+rVV10", "program": "dft", "energy_above_hull_meV_per_atom": 2}, "notes_on_the_results": {"notes": ["By their coarse meshes of k-points, the list's energies can be several meV off.", "The magnetic order is undecided, since the lowest states are too close to rank with confidence. One of them has opposed spins and no net moment, and the values are for another.", "This is the lowest state found from six collinear starts. The list's distances and energies, per Pu, are from rougher runs with fewer k-points, on the structure relaxed from parallel spins. With the full k-points, and relaxed only where that promised a gain, the best other state lies 0.5 meV per Pu higher. The list leaves out further states, from +33 up.", "The ground state's Fermi level lies less than 0.1 eV above a gap of about 0.4 eV, with 1 electron between them for every 16 atoms. It is a half-metal, with its gap in the minority spin. DFT can miss strong correlation in the 5f bands of plutonium, so the real states at the Fermi level may be quite different.", "Spin–orbit coupling takes the ground state's density of states at the Fermi level from 0.53 to 0.92 per eV per atom. So large a change may come from a sharp peak, and is then unreliable."]}}